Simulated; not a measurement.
{"formula": "SrMgNi4", "space_group": "F-43m", "property": "Bader charges", "method": {"name": "r²SCAN, with Bader's analysis of the density", "program": "our DFT code", "known_error": "In our tests on over 100 crystals, our DFT code's and VASP's mean charges of an element differed by 0.01 e in the median, and by about 0.3 e at most, in perchlorates, where our DFT code's match a calculation with all the electrons."}, "notes": ["A Bader charge is not an oxidation state: in a salt it's usually smaller, and in an alloy it also counts how the atoms share the space.", "Our own script averages the atoms' charges, and gives any maximum of the density on a bond between two like atoms of a non-metal or metalloid to those atoms.", "Electrons between the atoms, as in an electride, count as an atom's unless the density has a maximum there."], "caution": "The crystal's structure or ground state is in some doubt; see the notes after the results.", "structure": {"cell": {"a": 7.09}, "sites": [["Sr", "4a", 0, 0, 0], ["Mg", "4c", 0.25, 0.25, 0.25], ["Ni", "16e", 0.6235, 0.6235, 0.6235]], "relaxed_in": "r²SCAN", "starting_structure": "a calculated one from the Alexandria database"}, "values": {"mean_charges_e": {"Sr": 1.14, "Mg": 1.52, "Ni": -0.66}, "mean_basin_volumes_Å3": {"Sr": 15.8, "Mg": 6.5, "Ni": 16.7}}, "ground_state": {"method": "r²SCAN", "program": "our DFT code", "energy_above_hull_meV_per_atom": 121, "magnetic_order": "ferromagnetic"}, "notes_on_the_results": {"notes": ["The remaining notes are on the crystal's structure and ground state.", "DFT often gives a metal weak moments that the real one lacks, so this one's may not be real."]}, "run_times": {"this_property": ["Our DFT code, r²SCAN single point with Bader charges (6 atoms, 1,024 k-points, spin-polarised): 65 s on 4 vCPUs (Intel Xeon)."]}}